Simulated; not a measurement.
{"material": "amorphous SiO₂/largely crystalline HfO₂ with an oxide layer of 75% Tc and 25% Nb", "family": "dipole layers between amorphous silica and largely crystalline hafnia", "design": {"dopant": "Nb", "codopant": "Tc", "share": 75}, "added_cations_1e14_per_cm2": {"Nb": 1.81, "Tc": 5.44}, "method": "Learned potentials made this structure. NEP89 quenched the two films, and PET-MAD relaxed them, and then, with every mass set to 25 u, melted the middle of the stack at 5000 K, held it at 3200 K for 4.5 ps, cooled it to 1400 K in 9 ps and then to 100 K, and relaxed it. r²SCAN at 500 eV (PAW, Γ point, dipole correction) then relaxed it for up to 12 steps, towards 0.12 eV/Å. Atoms tagged 0 stayed where the potentials put them, and those tagged 2 moved as one body. The undoped stacks' and crystalline oxides' values were calculated beforehand in the DFT code, with the same PAW files. A threshold shift is the vacuum step of a blank, which is the same stack with a layer of HfO₂, less this stack's. In trials with Tc alone, no chain of bonds joined the silica to the hafnia in 8 of 11 cells. The shift of such a cell is that of two separate faces with the oxide between them, and not of a bonded gate stack.", "check_against_measurements": "This method missed its check: for six elements, differences between mean shifts were 0.32 V off, where 0.25 was allowed and predicting no change gives 0.44. That supports a large change's direction, and not its size. The other quantities are unchecked. No measured shift was compared for Nb. No measured shift was compared for Tc.", "limits": "There is no silicon channel, gate metal or fixed charge, and the layer was put at the interface by hand. The potentials have no explicit long-range electrostatics. PET-MAD's energies favour large dipoles more than r²SCAN's do, so it probably exaggerates differences between layers. The slab's free faces can set its gap. The melt's height is fixed by an assumed volume for each oxide, which the added thickness mostly repeats.", "note": "This is one small glass. Its step scatters from glass to glass by 0.6 to 1.2 V, depending on the layer, so only the mean of many is a prediction. A state's shares are as the DFT code divides it among the atoms, and another division would give other shares.", "zero_of_the_shifts": "The blank only adds HfO₂ to HfO₂, which should shift nothing, yet its vacuum step lies 0.26 ± 0.05 V from that of the stack with no layer, for an unknown cause. So the zero of these shifts is unsure by about that much, and those from the blank were mostly more negative than the measured ones.", "r2SCAN": {"vacuum_step_hafnia_less_silica_eV": -1.688, "slab_gap_eV": 2.629, "highest_filled_state_shares": {"O": 0.95, "Si": 0.0, "Hf": 0.04, "Tc": 0.0, "Nb": 0.0}, "lowest_empty_state_shares": {"O": 0.48, "Si": 0.0, "Hf": 0.04, "Tc": 0.49, "Nb": 0.0}, "threshold_shift_V": 0.095, "largest_force_left_eV_per_angstrom": 0.101, "dopants": {"Nb": {"effective_coordination_number": 4.4, "oxygen_bond_angstrom": 1.911, "share_of_its_oxygens_on_Si": 0.2, "share_of_its_oxygens_on_Hf": 0.6}, "Tc": {"effective_coordination_number": 3.84, "oxygen_bond_angstrom": 1.71, "share_of_its_oxygens_on_Si": 0.0, "share_of_its_oxygens_on_Hf": 0.38}}, "Si_O_Si_bridges": 47, "oxygens_on_one_Si": 2, "O_O_bonds": 0}, "structure_from_the_learned_potentials": {"cell_angstrom": [10.5, 10.5, 32.0], "elements": "O O O Si O Si O Si O O O Si Si O Si O Si O O Si O O O Si Si O O O Si Si O Si O Si O Si O Si O Si O O Si O Si O O O O Si O O O O O O O O O O Si O Si O Si O O O O O Si O O O O O Hf O Hf Hf Hf Hf O O O O Hf O O Hf O O Hf O O Hf O O Hf O O O Hf O O O O Hf O Hf Hf O O O Hf O Hf O Hf O Hf O O Hf O O O O O O O O O O Hf Hf O Hf O Hf O O Hf O Tc O O O O O O O O Tc O O O O O Tc Nb O O O O O O O Nb O O O O Tc Tc Tc O O", "tags": "0001011001011100000101101101110001101010100110110100101011000011010100011111211122112121222222122211211121212212221112121112222121121121221221121111111111111111111111111111111111", "positions_angstrom": [[5.747, 2.725, 7.761], [1.735, 3.892, 5.792], [0.318, 4.396, 7.939], [6.22, 3.118, 9.235], [6.294, 5.914, 7.621], [4.882, 4.026, 11.699], [1.5, 3.888, 10.224], [0.259, 4.372, 6.311], [9.318, 0.576, 5.531], [8.385, 5.724, 12.36], [5.131, 6.697, 5.525], [0.472, 8.732, 11.972], [0.703, 5.023, 9.375], [1.536, 2.24, 12.338], [8.843, 1.992, 6.191], [10.344, 5.91, 5.908], [7.461, 5.685, 8.723], [9.013, 8.357, 6.17], [1.593, 8.544, 7.895], [6.513, 9.173, 11.213], [6.5, 4.325, 5.57], [5.691, 8.917, 9.853], [10.069, 10.103, 12.298], [5.953, 2.95, 6.172], [1.699, 7.951, 9.383], [6.606, 7.836, 12.136], [3.918, 0.04, 8.757], [9.964, 5.518, 10.326], [9.964, 5.804, 11.94], [4.288, 8.964, 9.091], [9.634, 3.344, 5.701], [9.035, 6.769, 6.372], [1.346, 0.962, 8.563], [1.74, 3.773, 11.832], [5.562, 2.664, 12.344], [6.416, 5.857, 5.992], [0.583, 8.603, 10.354], [2.049, 9.017, 6.412], [6.539, 1.777, 10.076], [10.226, 0.905, 8.594], [7.139, 6.408, 10.114], [4.352, 7.884, 7.864], [3.193, 3.701, 6.52], [1.628, 6.346, 9.236], [6.982, 6.296, 11.728], [0.735, 9.336, 5.555], [3.114, 8.382, 10.047], [5.761, 5.314, 12.162], [9.304, 1.963, 7.76], [6.46, 1.483, 11.687], [8.743, 6.346, 7.945], [9.842, 10.011, 7.867], [0.595, 4.753, 12.521], [4.4, 3.028, 5.607], [8.023, 9.61, 10.788], [3.531, 5.275, 7.001], [5.053, 3.897, 10.075], [3.314, 4.173, 12.114], [7.236, 1.981, 5.856], [2.794, 10.474, 6.52], [9.833, 9.723, 6.267], [7.792, 6.409, 5.417], [8.958, 0.317, 11.325], [8.04, 1.398, 12.122], [3.943, 6.858, 6.628], [9.766, 1.018, 10.129], [7.516, 4.09, 9.04], [10.423, 7.291, 12.428], [2.828, 7.73, 5.814], [3.059, 2.506, 7.642], [2.815, 0.906, 7.872], [5.856, 10.486, 11.954], [2.243, 7.913, 22.942], [2.4, 4.582, 16.305], [2.584, 4.324, 19.129], [7.472, 4.946, 21.064], [0.438, 5.556, 26.152], [5.443, 0.519, 16.123], [5.701, 9.162, 21.232], [2.262, 9.29, 20.945], [2.189, 8.22, 25.048], [7.436, 5.557, 26.152], [5.392, 5.906, 17.866], [3.009, 9.853, 16.627], [7.438, 6.809, 24.569], [2.038, 0.182, 22.39], [9.187, 8.22, 25.051], [4.105, 10.438, 20.948], [7.435, 4.085, 24.765], [5.684, 2.969, 25.055], [0.436, 9.335, 24.765], [9.185, 4.409, 26.58], [7.438, 0.304, 26.158], [7.435, 1.558, 24.577], [5.626, 5.368, 22.725], [0.437, 0.304, 26.159], [5.691, 9.657, 26.58], [2.187, 4.407, 26.582], [0.293, 1.299, 22.44], [0.653, 2.515, 20.71], [7.44, 9.338, 24.761], [5.612, 7.985, 22.91], [7.475, 6.414, 22.513], [5.605, 8.274, 19.176], [5.682, 1.601, 26.531], [3.396, 0.67, 14.105], [2.185, 6.849, 26.52], [9.067, 9.019, 21.18], [5.687, 6.852, 26.522], [3.936, 5.556, 26.151], [3.982, 6.639, 22.492], [3.933, 4.083, 24.762], [9.185, 9.656, 26.583], [9.188, 1.599, 26.531], [0.547, 6.612, 22.433], [9.061, 2.639, 19.199], [5.772, 3.875, 21.274], [2.184, 1.597, 26.533], [9.287, 4.046, 21.069], [5.684, 4.411, 26.577], [3.91, 1.323, 22.437], [7.553, 2.921, 16.876], [3.834, 7.94, 20.923], [2.185, 2.966, 25.057], [0.436, 6.808, 24.567], [3.937, 6.809, 24.567], [2.189, 9.654, 26.578], [7.395, 10.29, 20.984], [9.189, 6.85, 26.524], [7.375, 7.774, 21.091], [0.519, 5.102, 20.947], [0.436, 1.556, 24.575], [9.23, 7.93, 22.904], [10.182, 0.196, 20.729], [9.185, 2.969, 25.056], [2.153, 3.864, 21.172], [3.934, 1.558, 24.575], [5.69, 8.22, 25.048], [5.675, 2.645, 22.948], [3.939, 0.304, 26.158], [3.941, 9.336, 24.764], [9.288, 5.452, 22.635], [0.334, 1.032, 19.009], [0.437, 4.084, 24.765], [4.639, 6.817, 19.048], [8.291, 0.608, 14.986], [4.75, 8.691, 14.85], [1.809, 10.3, 19.304], [6.853, 0.949, 18.546], [5.744, 0.174, 22.786], [7.314, 2.4, 21.1], [0.514, 6.736, 17.756], [0.525, 8.081, 21.026], [4.176, 10.15, 15.452], [8.437, 6.678, 16.916], [9.11, 5.348, 19.22], [9.112, 8.286, 19.159], [4.035, 2.668, 17.352], [6.147, 3.581, 19.132], [8.85, 10.014, 16.134], [1.629, 0.618, 13.388], [2.115, 2.662, 22.887], [0.674, 0.797, 14.787], [2.405, 5.385, 22.476], [9.035, 0.171, 22.86], [3.127, 7.186, 18.432], [7.502, 9.22, 16.74], [9.708, 0.303, 17.566], [7.391, 1.144, 22.492], [9.813, 8.843, 15.394], [3.951, 2.833, 21.037], [9.295, 2.758, 22.77], [1.785, 9.261, 12.747], [9.417, 6.773, 18.27], [2.6, 3.507, 17.572], [7.393, 2.53, 18.489], [4.58, 5.602, 20.459], [1.263, 2.371, 17.686]]}, "structure_after_r2SCAN": {"cell_angstrom": [10.5, 10.5, 32.0], "elements": "O O O Si O Si O Si O O O Si Si O Si O Si O O Si O O O Si Si O O O Si Si O Si O Si O Si O Si O Si O O Si O Si O O O O Si O O O O O O O O O O Si O Si O Si O O O O O Si O O O O O Hf O Hf Hf Hf Hf O O O O Hf O O Hf O O Hf O O Hf O O Hf O O O Hf O O O O Hf O Hf Hf O O O Hf O Hf O Hf O Hf O O Hf O O O O O O O O O O Hf Hf O Hf O Hf O O Hf O Tc O O O O O O O O Tc O O O O O Tc Nb O O O O O O O Nb O O O O Tc Tc Tc O O", "tags": "0001011001011100000101101101110001101010100110110100101011000011010100011111211122112121222222122211211121212212221112121112222121121121221221121111111111111111111111111111111111", "positions_angstrom": [[5.747, 2.725, 7.761], [1.735, 3.892, 5.792], [0.318, 4.396, 7.939], [6.221, 3.116, 9.236], [6.294, 5.914, 7.621], [4.873, 4.012, 11.694], [1.494, 3.868, 10.224], [0.259, 4.372, 6.311], [9.318, 0.576, 5.531], [8.37, 5.701, 12.344], [5.131, 6.697, 5.525], [0.485, 8.707, 11.958], [0.706, 5.011, 9.379], [1.494, 2.224, 12.353], [8.843, 1.992, 6.191], [10.344, 5.91, 5.908], [7.461, 5.685, 8.723], [9.013, 8.357, 6.17], [1.593, 8.544, 7.895], [6.525, 9.167, 11.215], [6.5, 4.325, 5.57], [5.698, 8.926, 9.854], [10.11, 10.1, 12.29], [5.953, 2.95, 6.172], [1.706, 7.94, 9.378], [6.61, 7.828, 12.131], [3.918, 0.04, 8.757], [9.959, 5.506, 10.315], [9.951, 5.786, 11.931], [4.294, 8.965, 9.09], [9.634, 3.344, 5.701], [9.035, 6.769, 6.372], [1.346, 0.962, 8.563], [1.724, 3.745, 11.836], [5.575, 2.66, 12.332], [6.416, 5.857, 5.992], [0.586, 8.596, 10.339], [2.049, 9.017, 6.412], [6.56, 1.776, 10.069], [10.226, 0.905, 8.594], [7.132, 6.407, 10.11], [4.352, 7.884, 7.864], [3.193, 3.701, 6.52], [1.634, 6.335, 9.238], [6.969, 6.287, 11.724], [0.735, 9.336, 5.555], [3.121, 8.372, 10.038], [5.741, 5.311, 12.147], [9.304, 1.963, 7.76], [6.483, 1.486, 11.68], [8.743, 6.346, 7.945], [9.842, 10.011, 7.867], [0.588, 4.744, 12.51], [4.4, 3.028, 5.607], [8.044, 9.595, 10.809], [3.531, 5.275, 7.001], [5.044, 3.88, 10.07], [3.304, 4.132, 12.112], [7.236, 1.981, 5.856], [2.794, 10.474, 6.52], [9.833, 9.723, 6.267], [7.792, 6.409, 5.417], [8.978, 0.31, 11.333], [8.061, 1.4, 12.114], [3.943, 6.858, 6.628], [9.774, 1.009, 10.129], [7.516, 4.09, 9.04], [10.398, 7.281, 12.406], [2.828, 7.73, 5.814], [3.059, 2.506, 7.642], [2.815, 0.906, 7.872], [5.879, 10.489, 11.95], [2.232, 7.528, 22.776], [2.197, 4.289, 16.145], [2.57, 3.993, 18.954], [7.458, 4.58, 20.908], [0.426, 5.158, 25.986], [5.916, 0.796, 15.384], [5.693, 8.796, 21.065], [2.252, 8.919, 20.77], [2.176, 7.822, 24.881], [7.424, 5.159, 25.986], [5.226, 5.55, 17.635], [3.774, 10.03, 16.575], [7.426, 6.411, 24.402], [2.02, -0.195, 22.218], [9.175, 7.822, 24.884], [4.092, 10.075, 20.79], [7.423, 3.687, 24.598], [5.672, 2.571, 24.888], [0.424, 8.937, 24.598], [9.173, 4.011, 26.413], [7.426, -0.094, 25.992], [7.423, 1.16, 24.41], [5.607, 4.98, 22.56], [0.425, -0.095, 25.992], [5.679, 9.259, 26.413], [2.175, 4.009, 26.416], [0.278, 0.918, 22.274], [0.649, 2.137, 20.543], [7.427, 8.94, 24.595], [5.612, 7.599, 22.741], [7.454, 6.044, 22.344], [5.596, 7.872, 19.018], [5.67, 1.203, 26.364], [3.468, 0.666, 13.937], [2.173, 6.451, 26.354], [9.058, 8.646, 21.006], [5.674, 6.454, 26.356], [3.923, 5.158, 25.984], [3.974, 6.261, 22.324], [3.921, 3.685, 24.596], [9.173, 9.257, 26.416], [9.176, 1.201, 26.364], [0.536, 6.234, 22.263], [9.033, 2.314, 19.042], [5.761, 3.5, 21.099], [2.172, 1.199, 26.367], [9.264, 3.681, 20.916], [5.672, 4.013, 26.41], [3.898, 0.949, 22.266], [7.609, 2.724, 16.686], [3.832, 7.582, 20.769], [2.172, 2.568, 24.891], [0.424, 6.41, 24.401], [3.925, 6.411, 24.401], [2.177, 9.256, 26.411], [7.383, 9.93, 20.812], [9.177, 6.452, 26.358], [7.371, 7.409, 20.921], [0.501, 4.72, 20.798], [0.424, 1.158, 24.409], [9.218, 7.549, 22.735], [10.163, -0.17, 20.566], [9.173, 2.57, 24.89], [2.14, 3.488, 21.002], [3.922, 1.16, 24.409], [5.677, 7.822, 24.882], [5.664, 2.256, 22.775], [3.927, -0.094, 25.991], [3.929, 8.938, 24.598], [9.268, 5.077, 22.473], [0.339, 0.678, 18.87], [0.425, 3.685, 24.599], [4.567, 6.463, 18.868], [8.56, 0.334, 14.747], [5.073, 8.825, 14.49], [1.795, 9.933, 19.136], [6.843, 0.656, 18.231], [5.734, -0.211, 22.622], [7.307, 2.036, 20.938], [0.459, 6.375, 17.52], [0.513, 7.708, 20.864], [4.59, 10.299, 15.128], [8.356, 6.342, 16.752], [9.091, 5.024, 19.061], [9.108, 7.939, 18.974], [4.004, 2.473, 17.046], [6.15, 3.255, 18.957], [8.938, 9.715, 15.938], [1.654, 0.56, 13.346], [2.1, 2.287, 22.718], [0.833, 0.657, 14.835], [2.404, 5.008, 22.294], [9.023, -0.212, 22.701], [3.038, 6.906, 18.345], [7.505, 8.985, 16.421], [9.686, -0.019, 17.432], [7.38, 0.769, 22.318], [9.95, 8.525, 15.298], [3.941, 2.467, 20.872], [9.277, 2.371, 22.606], [1.816, 9.2, 12.717], [9.378, 6.427, 18.074], [2.54, 3.214, 17.375], [7.396, 2.234, 18.264], [4.57, 5.255, 20.289], [1.279, 2.007, 17.535]]}, "run_times": ["melt and quench of 2 cells with the learned potential PET-MAD, 64 runs (178 atoms): 2,289 to 5,426 s each on 4 vCPUs (AMD EPYC, Intel Xeon).", "r²SCAN relaxation, 127 runs (178 atoms): 216 to 880 s each on 16 vCPUs (AMD EPYC, Intel Xeon).", "HSE06 single point, 4 runs (178 atoms): 954 to 1,669 s each on 16 vCPUs (AMD EPYC, Intel Xeon)."]}